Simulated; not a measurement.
{"formula": "CoAl3", "space_group": "Pnma", "property": "plasma frequency and Fermi velocity", "method": {"name": "r²SCAN", "program": "The DFT code and BoltzTraP2 26.3.1", "known_error": "In our tests on 28 metals, its plasma frequencies missed the measured ones by 13% in the median and were mostly too high, most of all in the magnets Fe and FeSn, at 1.7 and 2.6 times the measured."}, "notes": ["BoltzTraP2 interpolated the bands from 7371 irreducible k-points. The sums over the Fermi surface are at 300 K, without spin–orbit coupling. The plasma frequency is Drude's, unscreened. All electrons are taken to have one mean free path λ, which isn't calculated. Correlations that make electrons heavier are left out.", "The remaining notes are on the crystal's structure and ground state.", "r²SCAN puts the magnetic metals Cr, Fe and Co too low in energy beside many of their compounds, so one that has been made can seem unstable, most of all where that element is among its competing phases."], "caution": "The crystal's structure or ground state is in some doubt; see the notes after the results.", "structure": {"cell": {"a": 6.827, "b": 7.348, "c": 4.475}, "sites": [["Co", "4c", 0.136, 0.25, 0.0609], ["Al", "4c", 0.4834, 0.25, 0.9269], ["Al", "8d", 0.1682, 0.5675, 0.9097]], "relaxed_in": "r²SCAN", "starting_structure": "a calculated one from the Alexandria database"}, "values": {"plasma_frequency_eV": 2.73, "rms_fermi_velocity_1e5_m_per_s": 4.07, "resistivity_times_mean_free_path_1e-16_ohm_m2": 28.6, "lowest_plasma_frequency_eV": 2.46, "highest_plasma_frequency_eV": 3.02, "resistivity_times_mean_free_path_along_best_axis_1e-16_ohm_m2": 24.1, "resistivity_times_mean_free_path_along_worst_axis_1e-16_ohm_m2": 33.8}, "ground_state": {"method": "r²SCAN", "program": "dft", "energy_above_hull_meV_per_atom": 16, "magnetic_order": "none"}, "notes_on_the_results": {"notes": ["The plasma frequency is 3.02 eV along a, 2.69 along c and 2.46 along b, with a root mean square of 2.73.", "The resistivity times λ is 24.1 × 10⁻¹⁶ Ω m² along a, 29.5 along c and 33.8 along b, with a harmonic mean of 28.6.", "The remaining notes are on the crystal's structure and ground state.", "The crystal lies 16 meV per atom above another structure of this formula, one built by analogy with a form of IrAl₃, in space group P6_3/mmc."]}, "run_times": {"this_property": ["r²SCAN single point with band energies, 18 runs (16 atoms, 192 k-points): from 8 s (bands at 168 k-points) to 36 s (bands at 1,078 k-points) on 16 vCPUs (AMD EPYC), summing to 6.4 min.", "BoltzTraP2, band interpolation and Boltzmann transport, 5 runs (16 atoms, 8 bands): from 3 s (69 irreducible k-points) to 39 s (2,700 irreducible k-points) on 4 vCPUs (Intel Xeon), summing to 56 s.", "BoltzTraP2, band interpolation and Boltzmann transport (16 atoms, 8 bands, 7,371 irreducible k-points): 2.9 min on 32 vCPUs (AMD EPYC).", "Together these used 3.3 vCPU-hours."]}}